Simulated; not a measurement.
{"formula": "Ba2CuSnS5", "space_group": "Cmc2_1", "property": "magnetic ground state among collinear orders", "method": {"name": "r²SCAN+rVV10", "program": "dft", "known_error": "On metals with no moment on V to Ni or in an f shell in our tests, it told rightly whether a magnet has a net moment or is an antiferromagnet in 4 of 7, gave moments to 7 of 18 that have no magnetic order, and made weak magnets' moments several times too large. Its competing phases and elements may have used any of our builds. Put on one zero, their energies agreed within 0.13 meV per atom in nine of ten, but about one magnetic run in fifty ended in another state."}, "notes": ["The moments are spins alone, and a site's is that within a sphere whose radius is about 0.4 of its atom's shortest bond.", "A label such as S1 counts that element's sites, in the structure's order.", "The values with spin–orbit coupling rest on a further run, with no atom moved and the spins started along c. All the others leave it out."], "caution": "Some of these results are doubtful; see the notes after them.", "structure": {"cell": {"a": 4.007, "b": 18.145, "c": 12.4}, "sites": [["Ba", "4a", 0, 0.1166, 0], ["Ba", "4a", 0, 0.1254, 0.3849], ["Cu", "4a", 0, 0.4352, 0.2726], ["Sn", "4a", 0, 0.2116, 0.6799], ["S", "4a", 0, 0.0701, 0.6878], ["S", "4a", 0, 0.2895, 0.0418], ["S", "4a", 0, 0.3035, 0.322], ["S", "4a", 0, 0.3473, 0.6913], ["S", "4a", 0, 0.501, 0.4247]], "relaxed_in": "r²SCAN+rVV10", "starting_structure": "a calculated one from the Alexandria database"}, "values": {"magnetic_order": "antiferromagnetic", "kind_of_order_is_decided_in_this_method": true, "net_moment_μB_per_formula_unit": 0.0, "site_moments_μB": {"Cu": [0.3, -0.3], "S1": [0.16, -0.16], "S3": [0.05, -0.05], "S5": [0.08, -0.08]}, "with_spin_orbit": {"sizes_of_spin_moments_μB": {"Cu": 0.26}}, "without_it_on_the_same_k_points": {"sizes_of_spin_moments_μB": {"Cu": 0.26}}, "list_of_orders": [{"order": "spins opposed in half of the Cu–Cu pairs at 6.60 Å and all at 9.29 Å", "energy_meV_per_magnetic_atom": -2.8}, {"order": "the ground state's order (spins opposed in all of the Cu–Cu pairs at 6.60 Å and none at 9.29 Å)", "energy_meV_per_magnetic_atom": -2.0}, {"order": "spins opposed in half of the Cu–Cu pairs at 6.60 Å and none at 9.29 Å", "energy_meV_per_magnetic_atom": -1.8}, {"order": "spins opposed in none of the Cu–Cu pairs at 6.60 Å and all at 9.29 Å", "energy_meV_per_magnetic_atom": -1.7}, {"order": "parallel spins", "energy_meV_per_magnetic_atom": 0}]}, "ground_state": {"method": "r²SCAN+rVV10", "program": "dft", "energy_above_hull_meV_per_atom": 86}, "notes_on_the_results": {"notes": ["By their coarse meshes of k-points, the list's energies can be several meV off.", "Spins are parallel out to 4.01 Å, and opposed in all of the Cu–Cu pairs at 6.63 Å and in all at 7.75 Å. The spins form alternating (001) layers, 6.2 Å apart. DFT often gives a metal weak moments that the real one lacks, so this one's may not be real.", "This is the lowest state found from ten collinear starts. The list's distances and energies, per Cu, are from rougher runs with fewer k-points, on the structure relaxed from parallel spins. With the two compared states relaxed and with the full k-points, this state lies 5.4 meV per Cu below parallel spins. The order that is lowest in the list ends 3.7 meV per Cu above this one. The list leaves out further states, from −0.4 up."]}}